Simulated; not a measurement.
{"formula": "C22H18Cr2HgO10", "space_group": "P-1", "property": "relaxed structure and formation energy", "method": {"name": "r²SCAN+rVV10", "program": "dft", "known_error": "On molecular and organic crystals with hydrogen in our tests, none with a Hubbard U, it put 14 formation energies 0.1 eV per atom below their measured enthalpies, and made volumes 5% too small, on average. Its competing phases and elements may have used any of our builds. Put on one zero, their energies agreed within 0.13 meV per atom in nine of ten, but about one magnetic run in fifty ended in another state."}, "notes": ["The values with spin–orbit coupling rest on a further run, with no atom moved. All the others leave it out.", "The hull is built from a list of measured and predicted phases of these elements, in the same method. Most of those were relaxed by a learned potential and then loosely by DFT, which in a few left the potential's cell as it was.", "In our tests the cohesive energies of 22 transition metals missed by 0.4 eV per atom on average, and a compound carries its elements' errors in proportion.", "The formation energy leaves out zero-point energy, which matters with so much hydrogen.", "The cohesive energy is relative to free atoms, and not to free molecules.", "An organic compound can lie far above the hull and still keep, since its bonds change only over high barriers.", "The groups are judged by their atoms' distances, and leave out bonds to metals.", "A label such as H1 counts that element's sites, in the structure's order.", "Our list of phases has no other structure of this formula, so none was compared.", "In a crystal of molecules, the gap in r²SCAN+rVV10 was typically 35 to 45% narrower than by G₀W₀ in our tests."], "structure": {"cell": {"a": 6.091, "b": 7.481, "c": 13.657, "alpha": 96.07, "beta": 98.97, "gamma": 113.2}, "sites": [["Cr", "2i", 0.1995, 0.1299, 0.8425], ["Hg", "1a", 0, 0, 0], ["H", "2i", 0.0207, 0.3096, 0.1593], ["H", "2i", -0.0147, 0.4875, 0.3737], ["H", "2i", 0.1806, 0.7595, 0.528], ["H", "2i", 0.2782, 0.1622, 0.2783], ["H", "2i", 0.2282, 0.4616, 0.4517], ["H", "2i", 0.2748, 0.5604, 0.3406], ["H", "2i", 0.446, 0.8611, 0.8255], ["H", "2i", 0.4797, 0.1048, 0.6913], ["H", "2i", 0.4628, 0.8329, 0.4873], ["C", "2i", -0.0266, 0.8712, 0.3898], ["C", "2i", 0.0517, 0.8019, 0.796], ["C", "2i", 0.0044, 0.748, 0.1407], ["C", "2i", 0.0789, 0.0107, 0.6823], ["C", "2i", 0.0843, 0.122, 0.2672], ["C", "2i", 0.1828, 0.555, 0.4034], ["C", "2i", 0.2989, 0.8892, 0.7858], ["C", "2i", 0.3168, 0.0175, 0.7159], ["C", "2i", 0.2646, 0.7597, 0.4631], ["C", "2i", 0.3889, 0.3754, 0.8232], ["C", "2i", 0.4428, 0.2053, 0.9564], ["O", "2i", 0.1261, 0.6619, 0.1409], ["O", "2i", 0.1755, 0.226, 0.5652], ["O", "2i", 0.2012, 0.884, 0.3991], ["O", "2i", 0.3861, 0.7425, 0.9787], ["O", "2i", 0.5069, 0.5315, 0.81]], "relaxed_in": "r²SCAN+rVV10", "before_relaxation": {"source": "a measured one from the Crystallography Open Database", "space_group": "P-1", "cell": {"a": 6.39, "b": 7.521, "c": 13.842, "alpha": 94.37, "beta": 99.82, "gamma": 112.22}, "sites": [["Cr", "2i", 0.1697, 0.125, 0.841], ["Hg", "1a", 0, 0, 0], ["H", "2i", 0.053, 0.2874, 0.1624], ["H", "2i", 0.0631, 0.5044, 0.3782], ["H", "2i", 0.215, 0.7339, 0.5158], ["H", "2i", 0.2704, 0.1343, 0.2734], ["H", "2i", 0.2742, 0.4808, 0.4435], ["H", "2i", 0.3038, 0.5791, 0.348], ["H", "2i", 0.3643, 0.8453, 0.8172], ["H", "2i", 0.4035, 0.0854, 0.6995], ["H", "2i", 0.4557, 0.8086, 0.4856], ["C", "2i", 0.004, 0.861, 0.388], ["C", "2i", 0.011, 0.805, 0.795], ["C", "2i", 0.014, 0.747, 0.134], ["C", "2i", 0.048, 0.012, 0.681], ["C", "2i", 0.11, 0.112, 0.266], ["C", "2i", 0.228, 0.563, 0.403], ["C", "2i", 0.243, 0.879, 0.784], ["C", "2i", 0.263, 0.009, 0.719], ["C", "2i", 0.291, 0.75, 0.461], ["C", "2i", 0.35, 0.365, 0.816], ["C", "2i", 0.412, 0.194, 0.952], ["O", "2i", 0.131, 0.655, 0.129], ["O", "2i", 0.132, 0.231, 0.568], ["O", "2i", 0.221, 0.874, 0.4], ["O", "2i", 0.429, 0.757, 0.985], ["O", "2i", 0.462, 0.516, 0.801]]}}, "values": {"formation_energy_eV_per_atom": -0.374, "energy_above_hull_meV_per_atom": 313, "cohesive_energy_eV_per_atom": 5.06, "band_gap_eV": 2.67, "gap_is_direct": false, "least_direct_gap_eV": 2.69, "density_g_per_cm3": 2.23, "volume_Å3_per_atom": 10.48, "magnetic_order": "none", "formation_energy_with_spin_orbit_eV_per_atom": -0.374, "band_gap_with_spin_orbit_eV": 2.7, "least_direct_gap_with_spin_orbit_eV": 2.72, "covalent_groups_of_non_metals_per_formula_unit": {"C8H9O2": 2, "CO": 6}, "dimensions_of_bonding": 0, "is_polar": false, "nearest_neighbours_Å": {"H–C": 1.08, "C–O": 1.16, "C–C": 1.41, "Cr–C": 1.82, "Cr–Hg": 2.72}, "neighbours": {"Cr": "8 C (3 at 1.82 to 1.84 and 5 at 2.17 to 2.23 Å) and 1 Hg at 2.72 Å", "Hg": "2 Cr at 2.72 Å and 4 C (2 at 2.72 and 2 at 2.83 Å) [2 more C at 3.13 Å]", "H1, H2, H3, H4, H5, H6, H7, H8 and H9": "1 C at 1.08 to 1.09 Å", "C1": "2 O at 1.21 and 1.34 Å and 1 C at 1.47 Å", "C2, C5, C7 and C8": "1 H at 1.08 Å, 2 C at 1.41 to 1.43 Å (C–C–C 108°) and 1 Cr at 2.18 to 2.23 Å", "C3 and C11": "1 O at 1.16 Å, 1 Cr at 1.84 Å (O–C–Cr 171 to 173°) and 1 Hg at 2.72 to 2.83 Å", "C4": "3 C (1 at 1.42, 1 at 1.43 and 1 at 1.47 Å) and 1 Cr at 2.17 Å", "C6": "3 H at 1.09 Å and 1 C at 1.51 Å", "C9": "2 H at 1.09 Å (110° apart), 1 O at 1.46 Å and 1 C at 1.51 Å (O–C–C 110°)", "C10": "1 O at 1.16 Å and 1 Cr at 1.82 Å (O–C–Cr 179°)", "O1, O2, O4 and O5": "1 C at 1.16 to 1.21 Å", "O3": "2 C at 1.34 and 1.46 Å (116° apart)"}, "lowest_mixture_of_other_formulas": [{"formula": "C", "share_of_atoms": 0.396}, {"formula": "Cr(OH)3", "space_group": "R-3", "share_of_atoms": 0.264, "formation_energy_eV_per_atom": -1.597, "structure_is_by_analogy": true}, {"formula": "H2O", "space_group": "R-3", "share_of_atoms": 0.226, "formation_energy_eV_per_atom": -1.067, "structure_is_from": "the Materials Project"}, {"formula": "CH4", "space_group": "I-43m", "share_of_atoms": 0.094, "formation_energy_eV_per_atom": -0.258, "structure_is_from": "the Materials Project"}, {"formula": "Hg", "share_of_atoms": 0.019}], "energy_above_that_mixture_meV_per_atom": 313}, "measured": ["Measured at 296 K: a = 6.390 Å, b = 7.521 Å, c = 13.842 Å, α = 94.37°, β = 99.82° and γ = 112.22° (Song et al., Acta Crystallographica C, 1994; COD 2010117). The relaxed volume is 7.4% smaller. In the measured cell, the relaxed fractional coordinates put the farthest atom 0.49 Å from its measured place."], "notes_on_the_results": {"notes": ["DFT reaches this structure both by itself and after a learned potential has taken the relaxation's first steps. No distortion of lower symmetry was looked for, except any that an order of spins or orbitals brings, so the crystal may be unstable against one.", "Its volume ends 7% smaller than in the measured structure from which it began. The calculation leaves out thermal and zero-point expansion.", "The strongest bonds, judged by their lengths, form separate Cr₂HgH₁₈C₂₂O₁₀ groups, and the shortest contact between those is H–H at 2.33 Å. Between atoms other than H it is O–O at 2.90 Å.", "The formation energy is relative to antiferromagnetic bcc Cr, solid Hg, H₂ molecules, graphite and O₂ molecules.", "No moments survive from a start with parallel spins.", "The band gap is indirect, from a point near k = (0.19, 0.18, −0.44) to a point near k = (0.3, 0.34, −0.51). At their nearest, the two edges' k-points lie 0.23 Å⁻¹ apart. The least direct gap lies at a point near k = (0.21, 0.33, −0.49). Here k is in the reciprocal axes of the conventional cell."]}, "run_times": {"relaxation_and_ground_state": ["The learned potential PET-OMat, first guess at the structure, which DFT may not use (53 atoms): 44 s on 4 vCPUs (AMD EPYC).", "r²SCAN+rVV10 single point, 3 runs (53 atoms): from 8 s (16 k-points) to 17 s (18 k-points, spin-polarised) on 16 vCPUs (AMD EPYC), summing to 40 s.", "r²SCAN+rVV10 relaxation, 4 runs (53 atoms): from 10 s (18 k-points, 2 steps) to 48 s (18 k-points, 16 steps) on 16 vCPUs, summing to 1.9 min.", "r²SCAN+rVV10 single point with band energies, 3 runs (53 atoms, 18 k-points): from 12 s (bands at 15 k-points) to 22 s (bands at 82 k-points) on 16 vCPUs (AMD EPYC), summing to 55 s.", "r²SCAN+rVV10+SOC single point with band energies (53 atoms, 16 k-points, bands at 14 k-points): 35 s on 16 vCPUs (AMD EPYC).", "Together these used 69 vCPU-minutes."]}}